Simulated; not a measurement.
{"formula": "LaYSc2", "space_group": "Fm-3m", "property": "optical response and colour of a metal", "method": {"name": "r²SCAN", "program": "dft", "known_error": "In our tests on 21 metals, its reflectance near 633 nm missed the measured one by 4 percentage points in the median, but by 19 to 28 in copper, TiN and AuAl₂, and in an earlier test by 38 in VN."}, "notes": ["The spectrum is that of independent particles, without local fields or spin–orbit coupling. The free electrons' damping isn't calculated, but taken as 0.1 eV. The transitions between bands are smeared by 0.1 eV, and their lifetimes, which would smooth peaks and dips, are left out.", "A reflectance is a flat surface's at normal incidence, and the colour is that of its mirror reflection in daylight. They and ε are means over polarisations. The film is free-standing and has that mean ε, and the sunlight is AM1.5G. The sphere is far smaller than the wavelength, and a value for a range is a mean over photon energy. The dip is the lowest clear local minimum from 390 to 750 nm, and its place is only rough.", "r²SCAN misplaces the f levels of La, so the transitions from or to them are unreliable.", "The lowest plasmon is taken as the first energy at which ε₁ rises through zero with an ε₂ under 2, or under 5 if that zero is sharp. The strongest peak of energy loss can lie far higher. Over 8 eV ε₁ often grazes zero, so the plasmon can be many eV wide, and another zero could have counted. Its energy hasn't been tested against measurement."], "caution": "The crystal's structure or ground state is in some doubt; see the notes after the results.", "structure": {"cell": {"a": 7.818}, "sites": [["La", "4a", 0, 0, 0], ["Y", "4b", 0.5, 0.5, 0.5], ["Sc", "8c", 0.25, 0.25, 0.25]], "relaxed_in": "r²SCAN", "starting_structure": "a calculated one from the Alexandria database"}, "values": {"unscreened_plasma_energy_of_free_electrons_eV": 3.67, "lowest_plasmon_eV": 11.86, "interband_onset_eV": null, "reflectance_percent": {"450 nm": 48, "550 nm": 43, "633 nm": 48, "650 nm": 49}, "permittivity_at_633_nm": {"ε1": -1.6, "ε2": 12}, "dip_in_reflectance": {"wavelength_nm": 520, "reflectance_percent": 43}, "interband_ε2": {"0.5 eV": 43, "0.75 eV": 44, "1 eV": 43, "1.25 eV": 30, "1.5 eV": 15, "2 eV": 12, "3 eV": 14, "5 eV": 4.0}, "plasmonic_quality_−ε1/ε2_at_633_nm": 0.13, "colour_CIELAB": {"L*": 73, "a*": 6, "b*": -3, "C*": 6}, "sunlight_absorbed_by_an_opaque_piece_percent": 42, "daylight_through_a_10_nm_film_percent": 36, "absorption_of_a_small_sphere_in_water_um2_per_um3": {"400 to 700 nm": 19, "700 to 1350 nm": 6.5}, "mean_interband_ε2_from_800_to_2500_nm": 36}, "ground_state": {"method": "r²SCAN", "program": "dft", "energy_above_hull_meV_per_atom": 84, "magnetic_order": "none"}, "notes_on_the_results": {"notes": ["The mean ε₁ first rises through zero at 2.21 eV, but with an ε₂ of 11 that is too damped to count as a plasmon. The lowest zero that is sharp, or has little loss, is the plasmon at 11.86 eV.", "Up to 8 eV, the mean ε₂ of the transitions between bands has local peaks of 15 at 2.8 eV, 3.3 at 6.7 eV and 2.9 at 7.5 eV. It is already over 1 at 0.3 eV, the lowest energy that is looked at, so no onset is given. A clear window, in which it stays under 1 just above the plasmon, is looked for only where the plasmon lies under 5 eV.", "The absorption of a small sphere of it in water has no strong, clear peak between 0.5 and 5 eV, but rises to 126 μm² per μm³ by 5 eV. The sphere's plasmon needs ε₁ near −3.5 and a small ε₂.", "The remaining notes are on the crystal's structure and ground state.", "The crystal's relaxation moved far from the starting structure.", "The crystal's relaxation began in space group I4/mmm with 4 atoms in the primitive cell, and ended within 0.03 Å of the higher symmetry of space group Fm-3m."]}, "run_times": {"this_property": ["r²SCAN single point with independent-particle optics (4 atoms, 8×8×8 k-mesh, 83 bands, k·p interpolation between the k-points): 46 s on 4 vCPUs (Intel Xeon)."]}}